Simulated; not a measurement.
{"formula": "Sc4TiIn3", "space_group": "I4/mmm", "property": "a calculation that gave no result", "of": {"calculation": "magnetocrystalline anisotropy", "settings": {"functional": "r2SCAN", "self-consistent": false}}, "method": {"name": "magnetocrystalline anisotropy, for the crystal as relaxed in r²SCAN", "program": "dft"}, "notes": ["The remaining notes are on the crystal's structure and ground state.", "r²SCAN can give a metal moments that are too large, or that the real one lacks, and can choose the wrong order."], "caution": "The crystal's structure or ground state is in some doubt; see the notes after the results.", "structure": {"cell": {"a": 4.95, "c": 14.412}, "sites": [["Sc", "8g", 0, 0.5, 0.1247], ["Ti", "2a", 0, 0, 0], ["In", "2b", 0, 0, 0.5], ["In", "4e", 0, 0, 0.2438]], "relaxed_in": "r²SCAN", "starting_structure": "a calculated one from the Alexandria database"}, "ground_state": {"method": "r²SCAN", "program": "dft", "energy_above_hull_meV_per_atom": 6, "magnetic_order": "antiferromagnetic", "kind_of_order_is_decided_in_this_method": false}, "notes_on_the_results": {"notes": ["The anisotropy is not settled, since the spins' response to spin–orbit coupling could not be solved.", "The remaining notes are on the crystal's structure and ground state.", "The magnetic order is undecided, since the lowest states are too close to rank with confidence."]}, "run_times": {"this_calculation": ["r²SCAN single point with force-theorem magnetic anisotropy, stopped by an error (16 atoms, 128 k-points, spin-polarised): 52 s on 16 vCPUs (AMD EPYC)."]}}